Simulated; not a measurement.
{"formula": "SrRuO4F", "space_group": "C2/m", "property": "Mössbauer parameters", "of": {"nucleus": "99Ru"}, "method": {"name": "r²SCAN", "program": "dft", "known_error": "In our tests its isomer shifts missed 11 measured ones by 0.06 mm/s on average, of a range of 1.9."}, "notes": ["The parameters are for atoms at rest. Velocities are for the γ ray of 89.4 keV. The coupling is eQVzz, for the excited level's tabulated quadrupole moment Q of +231 mb (Stone, IAEA, INDC(NDS)-0833, 2021).", "The hyperfine field rests on the calculated magnetic order, leaves out its orbital and dipolar parts, which can be as large, and isn't given as a value. In our tests on two oxides, with parallel spins, it was 0.9 and 2.9 times the measured one.", "The isomer shift is against Ru metal, from the density at the nucleus by a straight line that is fitted to the measured shifts of 11 sites. Four of those are complex ions, which we calculated in salts of our own choice. We haven't compared this nucleus's calculated couplings with measured ones.", "The gradients are those of the magnetic state, whose order, uneven filling of the orbitals or slight distortion can give a site a gradient or an asymmetry that the structure's symmetry forbids.", "The gradient at Ru depends on how its open d shell is filled, which spin–orbit coupling, left out here, can change. In our tests on four salts of Fe with nearly degenerate d orbitals, the splittings were mostly 1.6 to 3 times too large.", "The remaining notes are on the crystal's structure and ground state.", "r²SCAN can choose the wrong magnetic order, or give one to a crystal that really has none."], "caution": "The crystal's structure or ground state is in some doubt; see the notes after the results.", "structure": {"cell": {"a": 8.531, "b": 7.898, "c": 7.286, "beta": 99.05}, "sites": [["Sr", "4i", 0.1995, 0, 0.1509], ["Ru", "4i", 0.3238, 0, 0.7306], ["O", "4i", 0.2156, 0, 0.5131], ["O", "4i", 0.4826, 0, 0.3159], ["O", "8j", 0.1681, 0.3215, 0.128], ["F", "4i", 0.0748, 0, 0.8254]], "relaxed_in": "r²SCAN", "starting_structure": "a calculated one from the Alexandria database"}, "values": {"sites": {"Ru": {"isomer_shift_mm_per_s": 0.73, "quadrupole_coupling_mm_per_s": 0.89, "Vzz_1e21_V_per_m2": 11.5, "asymmetry": 0.21, "Vzz_axis": "at 50° to its shortest bond (to O)", "contact_hyperfine_field_T": null}}}, "ground_state": {"method": "r²SCAN", "program": "dft", "energy_above_hull_meV_per_atom": 147, "magnetic_order": "antiferromagnetic"}, "notes_on_the_results": {"notes": ["At Ru the calculation gives a contact hyperfine field of size 15.6 T.", "By Löwdin's projections, Ru's d orbitals hold 5.84 electrons, and dxy + dx²−y² − (dxz + dyz)/2 − dz² is +0.24, with z along the axis of Vzz. These counts move charge from anions to cations, so they compare only between sites with like neighbours, and to about 0.03 electron. A positive imbalance makes Vzz more positive, but uneven p orbitals, which aren't counted, often outweigh it.", "The remaining notes are on the crystal's structure and ground state.", "The crystal's relaxation moved far from the starting structure.", "Against the structure on which the magnetic orders were first compared, the lowest one's relaxation strains the crystal by up to 1.4% and shifts atoms by up to 0.09 Å.", "Without a U, the gap in r²SCAN of a compound with moments on an open d shell can be several times too narrow.", "The ground state leaves out spin–orbit coupling, which is strong on Ru, and can change or remove the moments, and with them the order and any gap."]}, "run_times": {"this_property": ["r²SCAN single point with electric field gradients (28 atoms, 96 k-points, spin-polarised): 48 s on 16 vCPUs (AMD EPYC).", "r²SCAN single point (28 atoms, 96 k-points, spin-polarised): 64 s on 16 vCPUs (AMD EPYC).", "Together these used 30 vCPU-minutes."]}}